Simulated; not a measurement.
{"formula": "LaPd2Si", "space_group": "Cmcm", "property": "plasma frequency and Fermi velocity", "method": {"name": "r²SCAN", "program": "The DFT code and BoltzTraP2 26.3.1", "known_error": "In our tests on 28 metals, its plasma frequencies missed the measured ones by 13% in the median and were mostly too high, most of all in the magnets Fe and FeSn, at 1.7 and 2.6 times the measured."}, "notes": ["BoltzTraP2 interpolated the bands from 605 irreducible k-points. The sums over the Fermi surface are at 300 K, without spin–orbit coupling. The plasma frequency is Drude's, unscreened. All electrons are taken to have one mean free path λ, which isn't calculated. Correlations that make electrons heavier are left out."], "values": {"plasma_frequency_eV": 3.96, "rms_fermi_velocity_1e5_m_per_s": 4.44, "resistivity_times_mean_free_path_1e-16_ohm_m2": 14.8, "lowest_plasma_frequency_eV": 2.85, "highest_plasma_frequency_eV": 4.94, "resistivity_times_mean_free_path_along_best_axis_1e-16_ohm_m2": 9.78, "resistivity_times_mean_free_path_along_worst_axis_1e-16_ohm_m2": 23.9}, "structure": {"cell": {"a": 4.084, "b": 10.923, "c": 6.999}, "sites": [["La", "4c", 0, 0.0618, 0.25], ["Pd", "8f", 0, 0.3387, 0.0534], ["Si", "4c", 0, 0.7806, 0.25]], "relaxed_in": "r²SCAN", "starting_structure": "a calculated one from the Alexandria database"}, "ground_state": {"method": "r²SCAN", "program": "dft", "energy_above_hull_meV_per_atom": 80, "magnetic_order": "none"}, "notes_on_the_results": {"notes": ["The plasma frequency is 4.94 eV along a, 3.80 along c and 2.85 along b, with a root mean square of 3.96. On their own k-mesh, these sums have 0.59 states per eV and atom at the Fermi level.", "The resistivity times λ is 9.78 × 10⁻¹⁶ Ω m² along a, 17.2 along c and 23.9 along b, with a harmonic mean of 14.8.", "The remaining notes are on the crystal's structure and ground state.", "The crystal lies 80 meV per atom above another structure of this formula, one from OQMD in space group Cmcm too but with its atoms arranged differently."]}, "run_times": {"this_property": ["r²SCAN single point with band energies (8 atoms, 300 k-points, bands at 102 k-points): 35 s on 4 vCPUs (Intel Xeon).", "r²SCAN single point with band energies, 4 runs (8 atoms, 300 k-points): from 17 s (bands at 228 k-points) to 29 s (bands at 605 k-points) on 16 vCPUs (Intel Xeon), summing to 88 s.", "BoltzTraP2, band interpolation and Boltzmann transport, 3 runs (8 atoms, 6 bands): from 3 s (102 irreducible k-points) to 6 s (605 irreducible k-points) on 4 vCPUs (AMD EPYC), summing to 13 s.", "Together these used 27 vCPU-minutes."]}}